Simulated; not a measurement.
{"material": "amorphous SiO₂/largely crystalline HfO₂ with an oxide layer of 50% Nd and 50% Sc", "family": "dipole layers between amorphous silica and largely crystalline hafnia", "design": {"dopant": "Sc", "codopant": "Nd", "share": 50}, "added_cations_1e14_per_cm2": {"Nd": 3.63, "Sc": 3.63}, "method": "Learned potentials made this structure. NEP89 quenched the two films, and PET-MAD relaxed them, and then, with every mass set to 25 u, melted the middle of the stack at 5000 K, held it at 3200 K for 4.5 ps, cooled it to 1400 K in 9 ps and then to 100 K, and relaxed it. r²SCAN in our DFT code at 500 eV (PAW, Γ point, dipole correction) then relaxed it for up to 12 steps, towards 0.12 eV/Å. Atoms tagged 0 stayed where the potentials put them, and those tagged 2 moved as one body. The undoped stacks' and crystalline oxides' values were calculated beforehand in our DFT code, with the same PAW files. A threshold shift is the vacuum step of a blank, which is the same stack with a layer of HfO₂, less this stack's. The learned potential is poor for open 4f shells, so it melted La in place of Nd, and only the DFT relaxation tells the two apart. There Nd is trivalent, with its 4f electrons held in the core, so their levels are left out of the gap.", "check_against_measurements": "This method missed its check: for six elements, differences between mean shifts were 0.32 V off, where 0.25 was allowed and predicting no change gives 0.44. That supports a large change's direction, and not its size. The other quantities are unchecked. No measured shift was compared for Nd. Measured with Sc alone, in other stacks: −0.05 V for a whole film of its oxide, with fixed charge taken out (Adachi et al., ECS Transactions 11(4), 157, 2007).", "limits": "There is no silicon channel, gate metal or fixed charge, and the layer was put at the interface by hand. The potentials have no explicit long-range electrostatics. PET-MAD's energies favour large dipoles more than r²SCAN's do, so it probably exaggerates differences between layers. The slab's free faces can set its gap. The melt's height is fixed by an assumed volume for each oxide, which the added thickness mostly repeats.", "note": "This is one small glass. Its step scatters from glass to glass by 0.6 to 1.2 V, depending on the layer, so only the mean of many is a prediction. A state's shares are as our DFT code divides it among the atoms, and another division would give other shares.", "caution": "Some of these results are doubtful; see the notes after them.", "zero_of_the_shifts": "The blank only adds HfO₂ to HfO₂, which should shift nothing, yet its vacuum step lies 0.26 ± 0.05 V from that of the stack with no layer, for an unknown cause. So the zero of these shifts is unsure by about that much, and those from the blank were mostly more negative than the measured ones.", "threshold_shift_of_all_cells_V": {"mean": -0.433, "standard_error": 0.063, "cells": 128, "mean_from_the_stack_with_no_layer": -0.168}, "r2SCAN": {"vacuum_step_hafnia_less_silica_eV": -2.204, "slab_gap_eV": 3.858, "highest_filled_state_shares": {"Si": 0.04, "O": 0.94, "Hf": 0.0, "Sc": 0.01, "Nd": 0.01}, "lowest_empty_state_shares": {"Si": 0.0, "O": 0.4, "Hf": 0.58, "Sc": 0.01, "Nd": 0.0}, "threshold_shift_V": 0.122, "largest_force_left_eV_per_angstrom": 0.098, "dopants": {"Nd": {"effective_coordination_number": 4.73, "oxygen_bond_angstrom": 2.377, "share_of_its_oxygens_on_Si": 0.72, "share_of_its_oxygens_on_Hf": 0.39}, "Sc": {"effective_coordination_number": 4.89, "oxygen_bond_angstrom": 2.079, "share_of_its_oxygens_on_Si": 0.55, "share_of_its_oxygens_on_Hf": 0.55}}, "Si_O_Si_bridges": 37, "oxygens_on_one_Si": 22, "O_O_bonds": 0}, "structure_from_the_learned_potentials": {"cell_angstrom": [10.5, 10.5, 29.0], "elements": "Si Si Si O O Si O Si O O O O O Si O Si O Si O O O Si O O Si O O O O O Si Si Si O Si Si O Si O O O O Si O Si O O O O O Si Si O O O Si Si O O O Si O O Si O O O O O O O O Hf O O O Hf O O O O O O O O O O O Hf Hf O O O O Hf O Hf Hf Hf Hf Hf O O O O Hf O Hf O Hf Hf O O O O Hf O O Hf O Hf Hf Hf O O Hf Hf O Hf Hf O O O O Hf O O O O O O O O O O Sc O O Sc O Sc O Nd O Nd O O Nd O O O O Sc Nd", "tags": "10000010011110101010001000001111110011000001101000111111111011110110100012221221221222211111122111212121121212221121112221122111221221211122122111111111111111111111", "positions_angstrom": [[4.317, 6.346, 11.95], [4.351, 6.326, 8.813], [2.448, 8.462, 7.965], [2.838, 4.144, 6.125], [7.627, 9.33, 5.267], [5.653, 1.527, 7.714], [5.103, 0.806, 9.036], [7.677, 0.293, 5.961], [6.146, 0.677, 6.395], [0.046, 4.733, 12.544], [2.164, 8.431, 16.162], [3.939, 6.393, 10.371], [5.865, 5.754, 12.036], [7.079, 5.138, 6.067], [7.493, 0.686, 11.81], [1.261, 4.443, 6.374], [2.186, 3.702, 10.272], [0.442, 7.311, 6.315], [4.213, 9.7, 10.899], [1.574, 8.473, 6.581], [0.241, 3.421, 5.573], [9.214, 2.897, 5.89], [8.216, 6.843, 12.661], [8.537, 1.519, 5.23], [8.112, 7.9, 5.897], [5.745, 7.101, 8.655], [7.882, 7.853, 7.518], [10.353, 6.924, 7.766], [10.028, 3.882, 10.105], [10.126, 10.346, 11.864], [0.272, 7.326, 9.308], [9.011, 0.886, 11.321], [7.439, 5.929, 11.602], [1.01, 6.032, 10.002], [7.291, 6.694, 8.507], [4.309, 4.074, 6.803], [3.931, 1.41, 16.295], [9.126, 9.428, 15.468], [3.362, 9.729, 8.313], [4.557, 2.524, 7.115], [8.149, 4.062, 5.505], [8.451, 0.153, 7.379], [8.473, 1.536, 8.247], [9.739, 7.858, 10.377], [3.789, 0.085, 9.625], [7.405, 5.312, 7.659], [1.425, 8.457, 9.207], [3.285, 7.091, 7.879], [7.002, 2.208, 8.317], [9.685, 7.836, 5.463], [3.938, 9.415, 12.487], [9.568, 3.839, 11.66], [7.685, 6.339, 10.041], [4.349, 2.652, 11.501], [9.479, 2.286, 12.136], [6.835, 3.386, 16.304], [2.516, 2.223, 16.032], [9.05, 1.174, 9.716], [4.328, 7.825, 12.647], [4.376, 4.826, 8.238], [2.805, 2.453, 11.115], [7.978, 4.346, 11.745], [4.723, 2.916, 18.488], [0.951, 4.467, 9.587], [0.984, 4.418, 7.994], [2.661, 1.142, 10.13], [1.91, 2.31, 12.494], [9.368, 2.627, 7.487], [9.831, 8.21, 16.434], [7.318, 6.586, 5.332], [1.026, 5.926, 5.737], [5.529, 4.662, 5.877], [1.362, 9.846, 19.713], [3.763, 6.385, 21.947], [6.251, 1.139, 23.706], [3.764, 9.885, 21.949], [6.423, 9.818, 19.656], [6.293, 6.386, 21.749], [1.046, 6.381, 21.77], [5.094, 4.846, 20.028], [6.25, 4.637, 23.704], [3.451, 1.132, 23.767], [8.079, 4.472, 16.316], [8.69, 8.133, 23.77], [1.005, 4.632, 23.726], [6.25, 8.142, 23.699], [9.02, 2.878, 21.955], [5.13, 1.041, 20.105], [9.112, 8.174, 18.556], [3.717, 8.255, 17.633], [2.494, 10.068, 17.926], [10.428, 4.638, 20.092], [2.412, 4.55, 19.42], [6.292, 9.892, 21.745], [2.302, 6.383, 23.35], [7.629, 1.175, 19.795], [1.316, 6.259, 19.664], [6.416, 2.831, 19.622], [10.138, 1.13, 22.25], [8.999, 1.052, 18.306], [7.543, 9.884, 23.334], [2.372, 1.175, 19.917], [1.047, 9.884, 21.769], [2.482, 3.62, 15.271], [0.977, 6.143, 14.524], [2.302, 2.881, 23.349], [2.676, 6.225, 17.416], [10.135, 4.63, 22.252], [7.842, 6.659, 17.966], [7.543, 6.383, 23.337], [2.302, 9.883, 23.35], [9.02, 9.881, 21.953], [7.643, 8.952, 15.135], [10.34, 1.136, 20.056], [6.295, 2.882, 21.747], [1.048, 2.85, 19.54], [9.32, 0.356, 16.26], [5.196, 8.164, 20.109], [7.543, 2.88, 23.336], [3.45, 8.133, 23.766], [4.882, 4.635, 22.23], [4.111, 4.822, 18.18], [6.488, 6.491, 19.664], [1.047, 2.877, 21.768], [3.766, 2.884, 21.951], [3.79, 1.125, 18.455], [1.054, 6.826, 16.283], [10.446, 8.08, 20.113], [4.88, 8.136, 22.228], [4.883, 1.135, 22.23], [5.036, 9.96, 18.07], [1.006, 8.134, 23.727], [8.689, 4.63, 23.768], [5.15, 6.608, 18.07], [10.136, 8.133, 22.252], [7.835, 9.738, 18.117], [9.973, 2.87, 18.171], [5.555, 4.44, 16.588], [1.007, 1.134, 23.727], [8.693, 1.129, 23.768], [10.362, 9.523, 14.392], [9.02, 6.382, 21.958], [3.449, 4.634, 23.765], [4.958, 8.257, 16.035], [3.309, 5.388, 12.738], [0.998, 10.074, 16.414], [10.453, 9.915, 18.276], [7.211, 2.376, 17.601], [1.811, 4.476, 13.554], [2.404, 8.011, 19.417], [9.02, 4.706, 18.191], [10.499, 6.306, 18.055], [10.301, 7.716, 12.501], [7.552, 4.54, 19.509], [6.258, 2.369, 12.52], [4.861, 10.383, 13.427], [1.528, 1.134, 15.275], [5.758, 10.478, 15.524], [6.58, 2.46, 14.99], [7.72, 8.128, 20.039], [2.35, 9.644, 12.821], [2.12, 2.409, 17.655], [1.035, 0.544, 13.167], [6.615, 6.677, 15.959]]}, "structure_after_r2SCAN": {"cell_angstrom": [10.5, 10.5, 29.0], "elements": "Si Si Si O O Si O Si O O O O O Si O Si O Si O O O Si O O Si O O O O O Si Si Si O Si Si O Si O O O O Si O Si O O O O O Si Si O O O Si Si O O O Si O O Si O O O O O O O O Hf O O O Hf O O O O O O O O O O O Hf Hf O O O O Hf O Hf Hf Hf Hf Hf O O O O Hf O Hf O Hf Hf O O O O Hf O O Hf O Hf Hf Hf O O Hf Hf O Hf Hf O O O O Hf O O O O O O O O O O Sc O O Sc O Sc O Nd O Nd O O Nd O O O O Sc Nd", "tags": "10000010011110101010001000001111110011000001101000111111111011110110100012221221221222211111122111212121121212221121112221122111221221211122122111111111111111111111", "positions_angstrom": [[4.353, 6.367, 11.934], [4.351, 6.326, 8.813], [2.448, 8.462, 7.965], [2.838, 4.144, 6.125], [7.627, 9.33, 5.267], [5.653, 1.527, 7.714], [5.113, 0.81, 9.038], [7.677, 0.293, 5.961], [6.146, 0.677, 6.395], [-0.04, 4.502, 12.545], [1.958, 8.467, 15.792], [3.94, 6.392, 10.37], [5.898, 5.804, 12.082], [7.079, 5.138, 6.067], [7.504, 0.398, 11.691], [1.261, 4.443, 6.374], [2.17, 3.784, 10.256], [0.442, 7.311, 6.315], [4.196, 9.674, 10.823], [1.574, 8.473, 6.581], [0.241, 3.421, 5.573], [9.214, 2.897, 5.89], [8.292, 6.727, 12.638], [8.537, 1.519, 5.23], [8.112, 7.9, 5.897], [5.745, 7.101, 8.655], [7.882, 7.853, 7.518], [10.353, 6.924, 7.766], [9.994, 3.782, 10.08], [10.207, 10.243, 11.633], [0.222, 7.348, 9.286], [8.992, 0.717, 11.22], [7.46, 5.849, 11.587], [0.839, 6.028, 10.065], [7.291, 6.694, 8.507], [4.309, 4.074, 6.803], [3.747, 1.404, 15.941], [8.932, 9.437, 15.095], [3.362, 9.729, 8.313], [4.557, 2.524, 7.115], [8.149, 4.062, 5.505], [8.451, 0.153, 7.379], [8.473, 1.536, 8.247], [9.619, 7.941, 10.233], [3.782, 0.103, 9.591], [7.405, 5.312, 7.659], [1.445, 8.409, 9.227], [3.285, 7.091, 7.879], [7.002, 2.208, 8.317], [9.685, 7.836, 5.463], [3.939, 9.431, 12.409], [9.486, 3.68, 11.618], [7.678, 6.262, 10.032], [4.392, 2.718, 11.33], [9.388, 2.116, 12.081], [6.646, 3.417, 15.877], [2.345, 2.229, 15.716], [9.075, 1.151, 9.673], [4.358, 7.856, 12.615], [4.376, 4.826, 8.238], [2.847, 2.512, 11.01], [7.901, 4.217, 11.704], [4.497, 2.925, 18.053], [0.878, 4.47, 9.583], [0.984, 4.418, 7.994], [2.653, 1.173, 10.071], [1.966, 2.352, 12.391], [9.368, 2.627, 7.487], [9.631, 8.217, 16.051], [7.318, 6.586, 5.332], [1.026, 5.926, 5.737], [5.529, 4.662, 5.877], [1.154, 9.826, 19.296], [3.529, 6.394, 21.507], [6.016, 1.148, 23.266], [3.529, 9.894, 21.509], [6.219, 9.834, 19.232], [6.059, 6.395, 21.31], [0.812, 6.39, 21.33], [4.864, 4.85, 19.578], [6.015, 4.646, 23.264], [3.217, 1.14, 23.327], [7.878, 4.501, 15.851], [8.456, 8.142, 23.33], [0.771, 4.641, 23.287], [6.016, 8.151, 23.26], [8.786, 2.887, 21.515], [4.914, 1.062, 19.693], [8.884, 8.18, 18.126], [3.536, 8.257, 17.221], [2.313, 10.055, 17.558], [10.2, 4.643, 19.671], [2.178, 4.537, 18.95], [6.058, 9.901, 21.306], [2.068, 6.391, 22.91], [7.397, 1.201, 19.365], [1.092, 6.243, 19.226], [6.187, 2.865, 19.18], [9.903, 1.139, 21.81], [8.787, 1.084, 17.899], [7.309, 9.892, 22.894], [2.145, 1.16, 19.559], [0.813, 9.892, 21.329], [2.351, 3.71, 15.136], [0.909, 6.284, 14.094], [2.068, 2.89, 22.91], [2.467, 6.254, 17.01], [9.9, 4.639, 21.812], [7.612, 6.684, 17.499], [7.309, 6.392, 22.897], [2.068, 9.892, 22.91], [8.785, 9.89, 21.513], [7.452, 8.944, 14.774], [10.097, 1.157, 19.631], [6.06, 2.89, 21.307], [0.821, 2.85, 19.121], [9.078, 0.377, 15.864], [4.954, 8.181, 19.651], [7.308, 2.888, 22.896], [3.216, 8.141, 23.326], [4.647, 4.644, 21.791], [3.885, 4.823, 17.692], [6.254, 6.491, 19.204], [0.813, 2.886, 21.328], [3.531, 2.893, 21.511], [3.566, 1.126, 18.094], [0.872, 6.864, 15.878], [10.209, 8.083, 19.684], [4.646, 8.145, 21.788], [4.648, 1.144, 21.79], [4.854, 10.001, 17.662], [0.772, 8.143, 23.287], [8.455, 4.638, 23.328], [4.931, 6.592, 17.621], [9.902, 8.142, 21.812], [7.617, 9.762, 17.698], [9.756, 2.892, 17.735], [5.367, 4.46, 16.127], [0.772, 1.143, 23.287], [8.458, 1.138, 23.329], [10.22, 9.537, 14.086], [8.786, 6.391, 21.518], [3.215, 4.643, 23.325], [4.786, 8.312, 15.668], [3.378, 5.406, 12.747], [0.801, 10.101, 16.049], [10.243, 9.933, 17.867], [6.998, 2.422, 17.189], [1.786, 4.475, 13.339], [2.17, 7.994, 19.022], [8.802, 4.726, 17.72], [10.276, 6.297, 17.628], [10.27, 7.79, 12.332], [7.327, 4.571, 19.051], [6.261, 2.139, 12.299], [4.875, 10.471, 13.254], [1.33, 1.193, 14.943], [5.676, 10.515, 15.347], [6.422, 2.401, 14.632], [7.487, 8.124, 19.603], [2.358, 9.654, 12.747], [1.871, 2.314, 17.314], [1.034, 0.587, 12.9], [6.408, 6.702, 15.476]]}, "notes_on_the_results": {"known_limit": "Where our DFT code holds a lanthanide's 4f shell in the core, it uses pslibrary's PAW files with an added f projector. That projector was set by agreement with VASP, so a repeat in VASP isn't wholly independent. "}, "run_times": ["melt and quench of 2 cells with the learned potential PET-MAD, 64 runs (164 atoms): 2,202 to 6,378 s each on 4 vCPUs (AMD EPYC, Intel Xeon).", "r²SCAN relaxation in our DFT code, 128 runs (164 atoms): 132 to 704 s each on 16 vCPUs (AMD EPYC, Intel Xeon).", "HSE06 single point in our DFT code, 4 runs (164 atoms): 435 to 778 s each on 16 vCPUs (AMD EPYC)."]}